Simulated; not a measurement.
{"formula": "CrPd9Cu2", "space_group": "P4/mmm", "property": "magnetocrystalline anisotropy and orbital moments", "method": {"name": "r²SCAN with spin–orbit coupling, in the projected form, by second variation, summed by tetrahedra", "program": "dft", "known_error": "On 20 ferromagnetic metals in our tests, given their measured structures and orders, it had the measured easy direction for 16 and the anisotropy constant within a factor of two for 10, but another order can reverse its sign. r²SCAN has no unique form for spins that can tilt. On 60 random magnets with small cells, in the DFT code but with smearing, older PAW data and coarser k-meshes, the spin–orbit part in its multicollinear form, which we trust less, differed from the projected form's by a median of 21%, and had the other sign for 6. In the projected form, second variation came within 10% of self-consistent runs for 56 of the 58 of those that had both."}, "notes": ["In the calculated order, spins are opposed in all of the Cr–Cr pairs at 3.86 Å and in none at 5.46 Å. The real crystal's pattern can be another.", "The anisotropy is for 0 K, and includes the dipolar energy. We haven't tested the orbital moments against measurements.", "The remaining notes are on the crystal's structure and ground state.", "r²SCAN puts the magnetic metals Cr, Fe and Co too low in energy beside many of their compounds, so one that has been made can seem unstable, most of all where that element is among its competing phases.", "r²SCAN can give a metal moments that are too large, or that the real one lacks, and can choose the wrong order."], "structure": {"cell": {"a": 3.86, "c": 11.546}, "sites": [["Cr", "1a", 0, 0, 0], ["Pd", "1c", 0.5, 0.5, 0], ["Pd", "2e", 0, 0.5, 0.5], ["Pd", "2h", 0.5, 0.5, 0.3345], ["Pd", "4i", 0, 0.5, 0.1688], ["Cu", "2g", 0, 0, 0.3357]], "relaxed_in": "r²SCAN", "starting_structure": "a calculated one from the Alexandria database"}, "values": {"anisotropy_constant_MJ_per_m3": -0.53, "anisotropy_energy_meV_per_magnetic_atom": -0.57, "easy_plane_at_right_angles_to": "c", "direction_is_clear_of_the_k_point_error": true, "orbital_moments_μB": {"spins along c": {"Cr": 0.011}, "spins along a": {"Cr": 0.024}}}, "ground_state": {"method": "r²SCAN", "program": "dft", "energy_above_hull_meV_per_atom": 9, "magnetic_order": "antiferromagnetic"}, "notes_on_the_results": {"notes": ["Spin–orbit coupling is added to the collinear state by second variation. In r²SCAN the spin moments within atomic spheres are Cr ±3.34 μB.", "The spins lie in the plane at right angles to c. Along c they cost 0.57 meV per magnetic atom more, so K = −0.53 MJ/m³, to within about 0.09 from the k-points and how they are summed.", "In meV per magnetic atom, the energy along a less that along c is made of −0.40 from spin–orbit coupling in second variation with smearing, −0.19 from removing the smearing and +0.02 from the dipolar fields between the atoms (without a sample's shape). Half the change in each element's spin–orbit energy is Cr +0.11, Pd −0.48, Cu −0.04. That splits what two elements cause together equally between them, and would add up to the first part if second order were exact.", "Orbital moments are means over a site's atoms, projected on orthogonalised (Löwdin) atomic orbitals, in second variation, and positive where parallel to the atom's spin.", "The dipolar part is summed over the spin density of the run without spin–orbit coupling. It leaves out each atom's field on itself, taking an atom to be all the points that lie nearest to it.", "In its projected form, r²SCAN sees the spin density only along the direction that is being tested, so a tilt of the spins away from that direction has no exchange field.", "The finest k-mesh has 3,969 points. The directions' energies are summed on it by tetrahedra, which have no smearing but converge more slowly with the k-mesh. The density, the spin and orbital moments and the elements' shares have a Gaussian smearing of 0.1 eV. The PAW data and the cutoff, of 528 eV, are the defaults of the DFT code."]}, "run_times": {"this_property": ["r²SCAN single point (24 atoms, 147 k-points, spin-polarised): 70 s on 8 vCPUs (Intel Xeon).", "NumPy and SciPy, dipolar sum over the spin density: 23 s on 8 vCPUs (Intel Xeon).", "r²SCAN single point with force-theorem magnetic anisotropy, continued from the converged state, 2 runs (24 atoms, 147 k-points, spin-polarised): 14 min (1,176-point k-mesh for the non-self-consistent bands) and 31 min (3,969-point k-mesh for the non-self-consistent bands) on 8 vCPUs (Intel Xeon).", "Together these used 6.2 vCPU-hours."]}}